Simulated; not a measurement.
{"formula": "Au7Zn2Al", "space_group": "P3m1", "property": "optical response and colour of a metal", "method": {"name": "r²SCAN", "program": "dft", "known_error": "In our tests on 21 metals, its reflectance near 633 nm missed the measured one by 4 percentage points in the median, but by 19 to 28 in copper, TiN and AuAl₂, and in an earlier test by 38 in VN."}, "notes": ["The spectrum is that of independent particles, without local fields or spin–orbit coupling. The free electrons' damping isn't calculated, but taken as 0.1 eV. The transitions between bands are smeared by 0.1 eV, and their lifetimes, which would smooth peaks and dips, are left out.", "A reflectance is a flat surface's at normal incidence, and the colour is that of its mirror reflection in daylight. They and ε are means over polarisations. The film is free-standing and has that mean ε, and the sunlight is AM1.5G. The sphere is far smaller than the wavelength, and a value for a range is a mean over photon energy.", "r²SCAN puts the filled d bands of Au too high, so any transitions from them begin too low, in a true metal by some tenths of an eV.", "The lowest plasmon is taken as the first energy at which ε₁ rises through zero with an ε₂ under 2, or under 5 if that zero is sharp."], "caution": "The crystal's structure or ground state is in some doubt; see the notes after the results.", "structure": {"cell": {"a": 4.339, "c": 10.915}, "sites": [["Au", "1a", 0, 0, 0], ["Au", "1a", 0, 0, 0.2677], ["Au", "1a", 0, 0, 0.5342], ["Au", "1b", "1/3", "2/3", 0.147], ["Au", "1b", "1/3", "2/3", 0.6881], ["Au", "1c", "2/3", "1/3", 0.3849], ["Au", "1c", "2/3", "1/3", 0.8491], ["Zn", "1a", 0, 0, 0.7665], ["Zn", "1b", "1/3", "2/3", 0.445], ["Al", "1c", "2/3", "1/3", 0.0886]], "relaxed_in": "r²SCAN", "starting_structure": "a calculated one from the Alexandria database"}, "values": {"unscreened_plasma_energy_of_free_electrons_eV": 7.54, "least_unscreened_plasma_energy_over_polarisations_eV": 6.8, "polarisation_of_plasmon_and_onset": "across c", "lowest_plasmon_eV": null, "interband_onset_eV": null, "reflectance_percent": {"450 nm": 64, "550 nm": 81, "633 nm": 89, "650 nm": 89}, "permittivity_at_633_nm": {"ε1": -20, "ε2": 5.8}, "interband_ε2": {"0.5 eV": 130, "0.75 eV": 64, "1 eV": 28, "1.25 eV": 16, "1.5 eV": 9.9, "2 eV": 4.9, "3 eV": 5.4, "5 eV": 4.2}, "plasmonic_quality_−ε1/ε2_at_633_nm": 3.4, "colour_CIELAB": {"L*": 93, "a*": -1, "b*": 12, "C*": 12}, "sunlight_absorbed_by_an_opaque_piece_percent": 15, "daylight_through_a_10_nm_film_percent": 40, "width_of_hyperbolic_range_eV": 0.0, "absorption_of_a_small_sphere_in_water_um2_per_um3": {"400 to 700 nm": 24, "700 to 1350 nm": 1.1}, "mean_interband_ε2_from_800_to_2500_nm": 43}, "ground_state": {"method": "r²SCAN", "program": "dft", "energy_above_hull_meV_per_atom": 65, "magnetic_order": "none"}, "notes_on_the_results": {"notes": ["The free electrons' plasma energy is 7.54 eV (7.9 across c and 6.8 along c). The plasmon is given for light polarised across c, where the crystal conducts best. That polarisation's ε₁ first rises through zero at 6.35 eV, but with an ε₂ of 3.5 that is too damped to count as a plasmon. With such a loss a zero counts only if its width is under a fifth of its energy, and this one's width is more than that energy. That polarisation has no plasmon up to 22 eV.", "Up to 8 eV, the mean ε₂ of the transitions between bands has a local peak of 5.5 at 2.9 eV. For light polarised across c, the ε₂ of the transitions between bands is already over 1 at 0.3 eV, the lowest energy that is looked at, so no onset is given.", "The absorption of a small sphere of it in water has no strong, clear peak between 0.5 and 5 eV, but rises to 96 μm² per μm³ by 5 eV. The sphere's plasmon needs ε₁ near −3.5 and a small ε₂.", "From 6.36 eV to 6.89 eV, ε₁ is negative for one polarisation and positive for another. But to count as hyperbolic it has to be larger in size than ε₂ in both, and no such range is 0.05 eV wide. Within that stretch it comes nearest at 6.70 eV, where ε is 0.12 + 3.5i across c and −0.12 + 3.2i along c.", "The remaining notes are on the crystal's structure and ground state.", "Another structure of this formula, one from Alexandria in space group C2/c, lies 52 meV per atom below the crystal."]}, "run_times": {"this_property": ["r²SCAN single point with independent-particle optics (10 atoms, 400 k-points, 136 bands, k·p interpolation between the k-points): 3.3 min on 4 vCPUs (Intel Xeon)."]}}